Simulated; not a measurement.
{"formula": "ScGa7N8", "space_group": "Cm", "property": "refractive index and optical absorption", "method": {"name": "r²SCAN by independent particles, moved to HSE06's gap, without excitons, local fields, phonons or spin–orbit coupling", "program": "dft", "known_error": "In our tests on 54 crystals with direct gaps over 1.2 eV, it missed the refractive index measured below the gap by 3% on average, while Abbe numbers were about a quarter too high, and absorption near the edge was often only half the measured."}, "notes": ["The onsets share the error of HSE06's gap. In our tests on 150 semiconductors to which it gave 1 to 4 eV, HSE06 missed the measured gap by 0.3 eV on average, and was up to about 1 eV too narrow in ionic ones.", "The remaining notes are on the crystal's structure and ground state.", "The gap in r²SCAN is typically 20 to 30% too narrow, by our tests."], "structure": {"cell": {"a": 10.434, "b": 6.445, "c": 7.64, "beta": 133}, "sites": [["Sc", "2a", 0, 0, 0], ["Ga", "2a", 0.0884, 0, 0.6671], ["Ga", "2a", 0.504, 0, 0.0043], ["Ga", "2a", 0.5812, 0, 0.6645], ["Ga", "4b", 0.2518, 0.2526, 0.5012], ["Ga", "4b", 0.338, 0.248, 0.1709], ["N", "2a", 0.1984, 0, 0.9997], ["N", "2a", 0.2771, 0, 0.6679], ["N", "2a", 0.6937, 0, 0.0023], ["N", "2a", 0.7623, 0, 0.6538], ["N", "4b", 0.027, 0.2599, 0.1763], ["N", "4b", 0.4406, 0.2518, 0.5021]], "relaxed_in": "r²SCAN", "starting_structure": "an ordered model of a disordered alloy, made by putting other elements into a structure from the Materials Project or the Crystallography Open Database and relaxing it with the learned potential PET-OMat"}, "values": {"refractive_index_at_long_wavelengths": 2.27, "electronic_permittivity": 5.14, "refractive_index_at_589_nm": 2.34, "refractive_index_at_589_nm_by_polarisation": {"perpendicular to the ab plane": 2.33, "along b": 2.34, "along a": 2.35}, "birefringence_at_long_wavelengths": 0.018, "birefringence_at_589_nm": 0.021, "abbe_number": 23, "onset_of_direct_absorption_at_1_per_μm_eV": 3.41, "onset_above_band_gap_eV": 0.02, "onset_of_direct_absorption_at_10_per_μm_eV": 4.32, "direct_absorption_at_589_nm_per_μm": 0, "efficiency_of_an_ideal_solar_cell_0.5_μm_thick_by_direct_absorption_percent": 1.7}, "ground_state": {"method": "r²SCAN", "program": "dft", "energy_above_hull_meV_per_atom": 71, "magnetic_order": "none"}, "notes_on_the_results": {"notes": ["Every transition is moved up by 0.81 eV, which makes the least direct gap 3.38 eV, as in HSE06. That is also its band gap.", "The transition across r²SCAN's least direct gap, at Γ, is allowed: its Kane energy 2|p|²/m is 7.43 eV, as a mean over polarisations. That is summed over the 2 transitions within about 0.03 eV of the lowest. Another strong transition lies only 0.03 eV higher, and isn't counted.", "The polarisations' onsets lie close together: their spread, from where one reaches 1 per μm to where all do, is 0.04 eV.", "Up to 10 eV, the mean ε₂, smoothed, has a peak of 8.3 at 7.0 eV."]}, "run_times": {"this_property": ["HSE06 single point with band energies (16 atoms, 45 k-points, bands at 5 k-points): 30 s on 16 vCPUs (AMD EPYC).", "r²SCAN single point with independent-particle optics, 2 runs (16 atoms, 100 k-points): 24 s (1 k-point for the optics, 30 empty bands) and 4.6 min (49 empty bands) on 4 vCPUs (AMD EPYC).", "Together these used 28 vCPU-minutes."]}}